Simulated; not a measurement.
{"molecule": "OsCl", "what": "How osmium monochloride ionises, takes up an electron and breaks into ions, in the gas", "formula": "ClOs", "about": "Each species is calculated as one molecule in vacuum, in its lowest form found. Molecules are chosen to fill series, and some have never been made.", "series": ["The ions of MCl, in the gas", "The ions of OsX, in the gas", "The ions of OsOₙCl, in the gas", "The ions of OsClₙ, in the gas", "Ions by the loss of Cl from MCl, in the gas", "Ions by the loss of X from OsX, in the gas", "Ions by the loss of Cl from OsOₙCl, in the gas", "Ions by the loss of Cl from OsClₙ, in the gas"], "method": {"program": "PySCF 2.15.1, with density fitting. Our own code converges most of its orbitals, by direct minimisation, moves the atoms, and does some of its sums in a faster order.", "structures": "Relaxed in ωB97X-D3(BJ) and def2-TZVP (def2-SVP on C and H past 12 atoms), with core potentials beyond Kr, and with diffuse s and p functions for an anion. Differences of its forces gave the harmonic vibrations. Hirshfeld's charges and spins rest on spherical, spin-restricted Hartree–Fock atoms in their ground configurations, with fractional fillings.", "search": "A neutral's shapes, conformers and spins were searched with the learned potential OrbMol-v2, and then with DFT. Each ion was relaxed in its likely spins, first in def2-SVP, from the neutral's structure, from forms that the potential proposed and, with up to 8 atoms, from stretched and bent ones. It's the lowest form that any start reached, even if its bonds changed. Other isomers weren't searched for, and may lie lower.", "energies": "Differences of single points on those structures, with all electrons and scalar relativity (X2C), in x2c-TZVPPall with diffuse s, p and d functions (on H, x2c-TZVPall with a diffuse s). Each electronic state is the lowest found in ωB97X-D3(BJ), and the other methods start from it. Open shells are unrestricted, and so is a singlet where that was found to lower it. The main method is ωB97M-V, whose VV10 term is added after convergence, and B2GP-PLYP is a double hybrid. Each species has the spin that is lowest in ωB97M-V, unless all three other functionals put another lower. PBE0, and r²SCAN more so, tend to spread a hole or an extra electron too widely, which makes such ions too stable. An anion counts only if it holds its electron, in ωB97M-V and at its own structure, since the energy of one that doesn't depends on the basis.", "CCSD(T)": "On BHandHLYP's determinant of the same state, in x2c-QZVPPall with diffuse s to f functions (on H, x2c-TZVPPall with diffuse s and p). The empty orbitals are cut to the natural ones with fillings over about 10⁻⁴, and MP2 adds the rest. The valence is correlated, with the outer core of groups 1 to 12 and the filled d shell of groups 13 and 14. It isn't extrapolated to a complete basis.", "shared_terms": "Every method's value includes the same spin–orbit shift, from two-component X2C with Boettger's screening, in a split-valence basis, with 30% exact and 70% non-collinear Slater exchange, whose spin part is scaled where a transition metal's spin would otherwise change. In tests that scaling itself lowered a state by up to 0.14 eV (2% of an ionisation energy), and which states had it isn't recorded. The shift can also miss much of a degenerate level's lowering, which matters most in small radicals of heavy metals. Adiabatic values and thresholds are for 0 K, with the same unscaled zero-point energies. Vertical ones have none. An affinity is positive where the anion lies below the neutral."}, "checks_against_measurements": ["On 24 measured vertical ionisation energies of transition metals' compounds (d⁰ and d¹⁰ halides and oxides, metallocenes and two carbonyls), ωB97M-V is off by a mean of 0.22 eV (2.3%), which passes the limit of 5% that was set beforehand, as do its trends. It had no case like this one, so this counts as unchecked.", "On 23 measured adiabatic ionisation energies of transition metals' compounds (small oxides, carbonyls, Cp compounds and three monofluorides), ωB97M-V is off by a mean of 0.22 eV (2.9%), which passes the limit of 5% that was set beforehand, as do its trends. It had no case like this one, so this counts as unchecked.", "On 36 measured adiabatic electron affinities of transition metals' compounds (mostly oxides and carbonyls, with only two halides), ωB97M-V is off by a mean of 0.20 eV (9.8%), which passes the limit of 12% that was set beforehand, as do its trends. It had no case like this one, so this counts as unchecked.", "On 14 measured vertical detachment energies (two thirds of them of metal halides' closed-shell anions), ωB97M-V is off by a mean of 0.13 eV (2.7%), but that is too few to judge. It gave no value for 1 more. Its mean signed error is -2.0%, and its largest is 0.22 eV. Its differences between related molecules are 17% off, and 5 of the 5 that are clearly not zero have the right sign. The other methods' mean errors are PBE0-D3(BJ) 11.1% on 14, r²SCAN-D4 15.0% on 14, B2GP-PLYP-D3(BJ) 5.4% on 14, CCSD(T) 1.2% on 14.", "On 16 measured thresholds of dissociative ionisation (of halomethanes, three hydrides and three carbonyls), ωB97M-V is off by a mean of 0.25 eV (2.1%), which passes the limit of 3% that was set beforehand, as do its trends. It had no case like this one, so this counts as unchecked.", "Vertical affinities and the other thresholds have no check of their own."], "check_of_the_search": "120 of these molecules, of up to 25 atoms, were drawn at random and calculated again from other starts, with twice the search. Of 63 main-group ones, 59 kept their ionisation energies and adiabatic affinity within 0.05 eV (about 0.5% of an ionisation energy), and in 1 a value changed by over 0.2 eV or only one search found the ion. Of 57 with a transition metal, 54 kept their ionisation energies and adiabatic affinity within 0.05 eV (about 0.5% of an ionisation energy), and in none a value changed by over 0.2 eV or only one search found the ion.", "check_in_a_second_code": "Psi4 1.11 repeated ωB97M-V's single points for 56 small molecules drawn at random, from its own first guess and with no search for the electronic state. Of 99 adiabatic ionisation energies and affinities, 88 agree within 0.02 eV (about 0.2% of an ionisation energy, or 1% of an affinity), and 9 differ by over 0.1 eV. In 8 of those Psi4's total energies are the higher, as they would be if it stopped in a higher state. The median difference is 0.3 meV. ", "doubts": ["Some of these results are doubtful; see the notes after them."], "ionisation": {"vertical_ionisation_energy": {"eV": {"ωB97M-V": 8.62, "PBE0-D3(BJ)": 8.5, "r²SCAN-D4": 8.65, "B2GP-PLYP-D3(BJ)": 8.61, "CCSD(T)": 8.59}, "agreement": "They agree on its sign, and span 0.15 eV (2% of ωB97M-V's).", "of_which_eV": {"spin–orbit": 0.31}}, "adiabatic_ionisation_energy": {"eV": {"ωB97M-V": 8.62, "PBE0-D3(BJ)": 8.49, "r²SCAN-D4": 8.63, "B2GP-PLYP-D3(BJ)": 8.6, "CCSD(T)": 8.59}, "agreement": "They agree on its sign, and span 0.14 eV (2% of ωB97M-V's).", "of_which_eV": {"zero-point": 0.0, "spin–orbit": 0.32}}, "the_ion's_relaxation_from_the_neutral's_structure_in_ωB97M-V_eV": -0.01, "the_orbital_that_is_emptied_in_ωB97M-V": {"percent_on": {"Os 6s": 56, "Os 5d": 43}, "rms_radius_Å": 1.5, "without_that_electron_it_is_a": "quintet"}}, "attachment": {"vertical_electron_affinity": {"eV": {"ωB97M-V": 1.48, "PBE0-D3(BJ)": 1.55, "r²SCAN-D4": 1.58, "B2GP-PLYP-D3(BJ)": 1.53, "CCSD(T)": 1.68}, "agreement": "They agree on its sign, and span 0.20 eV (14% of ωB97M-V's).", "of_which_eV": {"spin–orbit": -0.29}}, "adiabatic_electron_affinity": {"eV": {"ωB97M-V": 1.72, "PBE0-D3(BJ)": 1.73, "r²SCAN-D4": 1.77, "B2GP-PLYP-D3(BJ)": 1.75, "CCSD(T)": 1.91}, "agreement": "They agree on its sign, and span 0.19 eV (11% of ωB97M-V's).", "of_which_eV": {"zero-point": 0.01, "spin–orbit": -0.3}}, "anion's_vertical_detachment_energy": {"eV": {"ωB97M-V": 2.33, "PBE0-D3(BJ)": 2.19, "r²SCAN-D4": 2.31, "B2GP-PLYP-D3(BJ)": 2.34, "CCSD(T)": 2.36}, "agreement": "They agree on its sign, and span 0.17 eV (7% of ωB97M-V's).", "of_which_eV": {"spin–orbit": 0.0}}, "the_ion's_relaxation_from_the_neutral's_structure_in_ωB97M-V_eV": -0.24, "the_extra_electron's_orbital_in_the_relaxed_anion_in_ωB97M-V": {"percent_on": {"Os 6s": 68, "Os 5d": 29}, "rms_radius_Å": 1.8, "without_that_electron_it_is_a": "sextet"}}, "breaking": {"a_threshold_is": "The least energy that an electron has to bring, for two parts at rest in their lowest forms. An ion can appear later than that, since no barrier or rate of breaking is calculated, and attachment happens only at the molecule's resonances, which aren't calculated either. A negative threshold means that the step gives out energy. To break a bond into neutrals or an ion pair, an electron usually has to excite the molecule first, which can take several eV more than the energy given. Only the breaks that are listed were calculated, and another, such as one within a ligand or the loss of H2 or HX, may need less.", "breaks": [{"parts": [{"species": "Os", "name": "osmium atom", "spins": {"Os": "quintet", "Os⁺": "sextet", "Os⁻": "quartet"}, "in_ωB97M-V_eV": {"adiabatic ionisation energy": 8.54, "adiabatic electron affinity": 0.75}}, {"species": "Cl", "name": "chlorine atom", "spins": {"Cl": "doublet", "Cl⁺": "triplet", "Cl⁻": "singlet"}, "in_ωB97M-V_eV": {"adiabatic ionisation energy": 12.99, "adiabatic electron affinity": 3.59}}], "thresholds": [{"bond dissociation energy at 0 K": "OsCl → Os + Cl", "eV": {"ωB97M-V": 3.53, "PBE0-D3(BJ)": 3.73, "r²SCAN-D4": 3.96, "B2GP-PLYP-D3(BJ)": 3.53, "CCSD(T)": 3.38}, "agreement": "They agree on its sign, and span 0.58 eV (16% of ωB97M-V's).", "of_which_eV": {"zero-point": -0.03, "spin–orbit": 0.27}}, {"dissociative ionisation": "e⁻ + OsCl → Os⁺ + Cl + 2 e⁻", "eV": {"ωB97M-V": 12.07, "PBE0-D3(BJ)": 11.91, "r²SCAN-D4": 12.19, "B2GP-PLYP-D3(BJ)": 11.93, "CCSD(T)": 11.72}, "agreement": "They agree on its sign, and span 0.47 eV (4% of ωB97M-V's).", "of_which_eV": {"zero-point": -0.03, "spin–orbit": 0.29}, "dissociation_energy_of_OsCl⁺_into_these_in_ωB97M-V_eV": 3.45}, {"dissociative ionisation": "e⁻ + OsCl → Os + Cl⁺ + 2 e⁻", "eV": {"ωB97M-V": 16.51, "PBE0-D3(BJ)": 16.7, "r²SCAN-D4": 16.99, "B2GP-PLYP-D3(BJ)": 16.42, "CCSD(T)": 16.28}, "agreement": "They agree on its sign, and span 0.71 eV (4% of ωB97M-V's).", "of_which_eV": {"zero-point": -0.03, "spin–orbit": 0.29}, "dissociation_energy_of_OsCl⁺_into_these_in_ωB97M-V_eV": 7.9}, {"dissociative attachment": "e⁻ + OsCl → Os⁻ + Cl", "eV": {"ωB97M-V": 2.78, "PBE0-D3(BJ)": 2.7, "r²SCAN-D4": 2.79, "B2GP-PLYP-D3(BJ)": 2.64, "CCSD(T)": 2.47}, "agreement": "They agree on its sign, and span 0.32 eV (12% of ωB97M-V's).", "of_which_eV": {"zero-point": -0.03, "spin–orbit": 0.22}, "dissociation_energy_of_OsCl⁻_into_these_in_ωB97M-V_eV": 4.5}, {"dissociative attachment": "e⁻ + OsCl → Os + Cl⁻", "eV": {"ωB97M-V": -0.06, "PBE0-D3(BJ)": 0.21, "r²SCAN-D4": 0.39, "B2GP-PLYP-D3(BJ)": 0.03, "CCSD(T)": -0.14}, "agreement": "They disagree on its sign, and span 0.53 eV (883% of ωB97M-V's).", "of_which_eV": {"zero-point": -0.03, "spin–orbit": 0.31}, "dissociation_energy_of_OsCl⁻_into_these_in_ωB97M-V_eV": 1.67}, {"ion pair": "e⁻ + OsCl → Os⁺ + Cl⁻ + e⁻", "eV": {"ωB97M-V": 8.48, "PBE0-D3(BJ)": 8.39, "r²SCAN-D4": 8.62, "B2GP-PLYP-D3(BJ)": 8.42, "CCSD(T)": 8.2}, "agreement": "They agree on its sign, and span 0.42 eV (5% of ωB97M-V's).", "of_which_eV": {"zero-point": -0.03, "spin–orbit": 0.33}}]}], "notes": ["In ωB97M-V the lowest dissociative ionisation here is e⁻ + OsCl → Os⁺ + Cl + 2 e⁻, at 12.07 eV. It's the lowest in the other methods too.", "In ωB97M-V the lowest dissociative attachment here is e⁻ + OsCl → Os + Cl⁻, at -0.06 eV. It's the lowest in the other methods too."]}, "structures": [{"species": "OsCl", "spin": "quartet", "⟨S²⟩_in_ωB97M-V": 3.78, "spins_relaxed": ["doublet", "quartet", "sextet"], "electronic_energies_of_other_low_spins_over_this_one_eV": {"sextet": {"ωB97M-V": 0.28, "PBE0-D3(BJ)": 0.13, "r²SCAN-D4": 0.21, "B2GP-PLYP-D3(BJ)": 0.27}}, "starts_relaxed": {"by the learned potential": 30, "by DFT": 9}, "in_ωB97X-D3(BJ)": {"parts": [{"part": "Os", "count": 1, "Hirshfeld_charge_e": 0.12, "Hirshfeld_spin": 2.79}, {"part": "Cl", "count": 1, "distances_Å": {"Os–Cl": 2.16}, "Hirshfeld_charge_e": -0.12, "Hirshfeld_spin": 0.21}], "zero_point_energy_eV": 0.026, "harmonic_wavenumbers_cm⁻¹": "420", "atoms_Å": "Os 0.000 0.000 0.000; Cl -1.269 -1.711 -0.356"}}, {"species": "OsCl⁺", "spin": "quintet", "⟨S²⟩_in_ωB97M-V": 6.01, "spins_relaxed": ["singlet", "triplet", "quintet", "septet"], "starts_relaxed": {"by DFT": 10}, "in_ωB97X-D3(BJ)": {"parts": [{"part": "Os", "count": 1, "Hirshfeld_charge_e": 0.88, "Hirshfeld_spin": 3.6}, {"part": "Cl", "count": 1, "distances_Å": {"Os–Cl": 2.128}, "Hirshfeld_charge_e": 0.12, "Hirshfeld_spin": 0.4}], "zero_point_energy_eV": 0.029, "harmonic_wavenumbers_cm⁻¹": "473", "atoms_Å": "Os 0.000 0.000 0.000; Cl -1.236 -1.698 -0.342"}}, {"species": "OsCl⁻", "spin": "quintet", "⟨S²⟩_in_ωB97M-V": 6.02, "spins_relaxed": ["singlet", "triplet", "quintet"], "electronic_energies_of_other_low_spins_over_this_one_eV": {"triplet": {"ωB97M-V": 0.62, "PBE0-D3(BJ)": 0.66, "r²SCAN-D4": 0.61, "B2GP-PLYP-D3(BJ)": 0.72, "note": "This is a mixture of spins (⟨S²⟩ is 2.21 in ωB97M-V), so the pure triplet's gap may differ much."}}, "starts_relaxed": {"by DFT": 9}, "in_ωB97X-D3(BJ)": {"parts": [{"part": "Os", "count": 1, "Hirshfeld_charge_e": -0.56, "Hirshfeld_spin": 3.78}, {"part": "Cl", "count": 1, "distances_Å": {"Os–Cl": 2.378}, "Hirshfeld_charge_e": -0.44, "Hirshfeld_spin": 0.22}], "zero_point_energy_eV": 0.016, "harmonic_wavenumbers_cm⁻¹": "260", "atoms_Å": "Os 0.000 0.000 0.000; Cl -1.403 -1.888 -0.353"}}], "notes_on_the_results": {"doubts": ["The spin–orbit shift, which is only rough for a transition metal's ions, is 0.33 eV for e⁻ + OsCl → Os⁺ + Cl⁻ + e⁻ (and over 0.1 eV for the vertical electron affinity, the adiabatic electron affinity, the vertical ionisation energy, the adiabatic ionisation energy and 5 more thresholds)."]}, "run_times": ["search over shapes, conformers and spins, with the learned potential OrbMol-v2 (2 atoms): 13 s on 4 vCPUs (AMD EPYC).", "ωB97X-D3(BJ) relaxations of a neutral species, with its vibrations, and its single points in four functionals and with spin–orbit coupling, and its ions at that structure, its Hartree–Fock orbitals and its dipole in small fields, in PySCF, 3 runs (1 to 2 atoms): 20 to 833 s each on 4 vCPUs (AMD EPYC).", "CCSD(T) in a quadruple-zeta basis, in PySCF, 3 runs (2 atoms): 103 to 285 s each on 8 vCPUs (AMD EPYC).", "ωB97X-D3(BJ) relaxations of a cation, with its vibrations, and its single points in four functionals and with spin–orbit coupling, in PySCF, 3 runs (1 to 2 atoms): 14 to 157 s each on 4 vCPUs (AMD EPYC).", "ωB97X-D3(BJ) relaxations of an anion, with its vibrations, and its single points in four functionals and with spin–orbit coupling, in PySCF, 3 runs (1 to 2 atoms): 13 to 312 s each on 4 vCPUs (AMD EPYC).", "CCSD(T) in a quadruple-zeta basis, in PySCF, 6 runs (1 atoms): 6 to 84 s each on 4 vCPUs (AMD EPYC)."]}